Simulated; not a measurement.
{"formula": "K2TlF3", "space_group": "C2/m", "property": "spin–orbit splittings at the band edges", "method": {"name": "r²SCAN with spin–orbit coupling", "program": "dft", "known_error": "In our tests on 11 semiconductors with no atom heavier than tellurium, r²SCAN's split-off energies were typically 5% under the measured ones (in Carrier and Wei, arXiv:cond-mat/0403409), while its gaps are usually too narrow, and its spin splittings have had only one test against measurement (Sakano et al., arXiv:1205.3005)."}, "notes": ["The bands, and so the gap, were made self-consistent with spin–orbit coupling, with no atom moved.", "The crystal has an inversion, which with time reversal keeps every level twofold, so no band's spins are split.", "Coordinates of k are in the reciprocal axes of the conventional cell.", "The remaining notes are on the crystal's structure and ground state.", "Without spin–orbit coupling, the gap in r²SCAN of a halide of Tl or Pb is typically about 10% too narrow.", "With spin–orbit coupling a gap in r²SCAN is usually too narrow, so it needn't be nearer the real one than the gap without."], "structure": {"cell": {"a": 6.606, "b": 11.439, "c": 6.64, "beta": 109.39}, "sites": [["K", "2a", 0, 0, 0], ["K", "2d", 0, 0.5, 0.5], ["K", "4g", 0, 0.332, 0], ["Tl", "4h", 0, 0.1664, 0.5], ["F", "4i", 0.2617, 0, 0.7594], ["F", "8j", 0.2493, 0.3377, 0.7605]], "relaxed_in": "r²SCAN", "starting_structure": "a calculated one from the Alexandria database"}, "values": {"r²SCAN_gap_without_the_coupling_eV": 4.26, "r²SCAN_gap_with_the_coupling_eV": 4.04, "valence_top_at": "near k = (0.06, 0, −0.25)", "conduction_bottom_at": "near k = (0.33, 1, −0.02)", "valence_spin_splitting_meV": 0, "valence_spin_splitting_coefficient_α_eV_Å": 0, "conduction_spin_splitting_meV": 0, "conduction_spin_splitting_coefficient_α_eV_Å": 0}, "ground_state": {"method": "r²SCAN", "program": "dft", "energy_above_hull_meV_per_atom": 19, "magnetic_order": "none"}, "notes_on_the_results": {"notes": ["Without the coupling, neither edge is a threefold level that lies clear of the other bands, so no split-off energy is given."]}, "run_times": {"this_property": ["r²SCAN+SOC single point with band energies (12 atoms, 36 k-points, with a search for the band edges over many further k-points): 12 s on 16 vCPUs (Intel Xeon)."]}}